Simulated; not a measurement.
{"formula": "Sr2H2S", "space_group": "P-3m1", "property": "effective masses", "method": {"name": "r²SCAN without spin–orbit coupling or phonons, as the bare bands' conductivity masses, averaged over each edge's carriers at 300 K", "program": "The DFT code and BoltzTraP2 26.3.1", "known_error": "In our tests against HSE06 with spin–orbit coupling, r²SCAN's mean masses were 8% off for the electrons of 12 semiconductors and 13% off for the holes of nine, which were mostly too light."}, "notes": ["A carrier's mass is the harmonic mean over directions.", "The distance to the next band is the least at one k-point, among the states within 0.1 eV of the edge.", "The remaining notes are on the crystal's structure and ground state.", "The gap in r²SCAN is typically 20 to 30% too narrow, by our tests."], "structure": {"cell": {"a": 4.214, "c": 6.885}, "sites": [["Sr", "2d", "1/3", "2/3", 0.2537], ["H", "2d", "1/3", "2/3", 0.6193], ["S", "1a", 0, 0, 0]], "relaxed_in": "r²SCAN", "starting_structure": "a calculated one, made by putting other elements into a structure from the Materials Project or the Crystallography Open Database and relaxing it with the learned potential PET-OMat"}, "values": {"electron_mass_mₑ": 0.64, "electron_masses_by_direction_mₑ": {"in the ab plane": 0.68, "along c": 0.56}, "electron_density_of_states_mass_mₑ": 1.4, "effective_density_of_conduction_states_at_300_K_per_cm3": 4.4e+19, "conduction_bottom_at": "M", "distance_to_the_next_conduction_band_eV": 2.79, "hole_mass_mₑ": 0.62, "hole_masses_by_direction_mₑ": {"in the ab plane": 0.63, "along c": 0.62}, "hole_density_of_states_mass_mₑ": 0.6, "effective_density_of_valence_states_at_300_K_per_cm3": 1.2e+19, "valence_top_at": "Γ", "distance_to_the_next_valence_band_eV": 0.84}, "ground_state": {"method": "r²SCAN", "program": "dft", "energy_above_hull_meV_per_atom": 24, "magnetic_order": "none"}, "run_times": {"this_property": ["r²SCAN single point with band energies, 6 runs (5 atoms, 144 k-points): from 7 s (bands at 194 k-points) to 12 s (bands at 320 k-points) on 4 vCPUs (Intel Xeon), summing to 57 s.", "BoltzTraP2, band interpolation and Boltzmann transport (5 atoms, 2 bands, 501 irreducible k-points): 33 s on 4 vCPUs (AMD EPYC).", "Together these used 6.0 vCPU-minutes."]}}